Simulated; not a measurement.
{"formula": "BaMoO4", "space_group": "I4_1/a", "property": "point defect", "of": {"defect": "La on Ba's site"}, "method": {"name": "HSE06 supercell at one k-point, with the atoms held where r²SCAN left them after a search in PBEsol, and corrected for its size", "program": "VASP 6.6.1, with our DFT code for the band gap and the permittivities, and pydefect 0.10.1 for the correction", "known_error": "Twenty donors' levels were 0.13 eV from measured ones on average, but the eight deeper than 0.1 eV were 0.3 off and the worst 1.2."}, "notes": ["Charges from +1 to −1 were calculated, in a supercell of 60 atoms whose images lie 10.9 Å apart. There, at one mean-value k-point, away from Γ, VASP relaxed eight defect structures with PBEsol, and then, with r²SCAN, the best at each charge that the defect held. A relaxation stops, often at its first step in the second functional, once it is predicted to gain under 4 meV more in the first or 8 meV in the second, and that gain is counted. One that runs out of steps may have up to 50 meV left. The size correction (after Kumagai and Oba) uses a static permittivity of 8.0 to 10.2 by axis.", "Where La has a partly filled d or f shell, its levels are less sure, since its structures and spins are r²SCAN's, and a hybrid too can misplace such a shell.", "Only the nearest neighbours are listed, so longer bonds may be left out.", "In such a compound of Mo, HSE06's gap may be too wide as well as too narrow, and the levels' depths err with it.", "The remaining notes are on the crystal's structure and ground state.", "In a wide-gap oxide of Ti, V, Nb, Ta, Mo or W, the gap in r²SCAN is typically 0 to 15% below the measured edge of absorption, by our tests."], "caution": "The crystal's structure or ground state is in some doubt; see the notes after the results.", "structure": {"origin_choice": 2, "cell": {"a": 5.616, "c": 12.758}, "sites": [["Ba", "4a", 0, 0.25, 0.125], ["Mo", "4b", 0, 0.25, 0.625], ["O", "16f", 0.1208, 0.0177, 0.7025]], "relaxed_in": "r²SCAN", "starting_structure": "a measured one from the Crystallography Open Database"}, "values": {"host_band_gap_eV": 5.58, "stable_charges": [1, 0], "further_charges_may_be_stable": true, "transition_levels": [{"charges": "+1/0", "above_valence_band_eV": 4.94, "below_conduction_band_eV": 0.64}]}, "ground_state": {"method": "r²SCAN", "program": "our DFT code", "energy_above_hull_meV_per_atom": 0, "magnetic_order": "none"}, "notes_on_the_results": {"notes": ["VASP then ran HSE06 on two of the defect's structures and on the perfect cell, with the atoms held. Those are the states that were stable in r²SCAN or might become so, and the hybrid hasn't tested any other charge. The valence-band top is the perfect cell's highest level, moved by r²SCAN's step from its k-point to the true top, and the gap of 5.6 eV is HSE06's by our DFT code.", "As the Fermi level rises through the gap, the defect's charge goes from +1 to 0. (+1/0) lies 4.94 eV above the valence-band top and 0.64 eV below the conduction-band bottom. No negative state was found to be stable in the gap (but no starting structure put a second electron into the first one's distortion).", "Counting from the valence-band top, the study from r²SCAN's energies, in the same gap, has (+1/0) at 4.24 eV. That study's energy at a charge of 0 isn't plain r²SCAN's, whose self-interaction tends to spread a carrier. The trapped electron's energy is taken from its orbital, as calculated in the same structure without that carrier.", "At a charge of +1, it has 8 O at 2.54 to 2.58 Å, where Ba had 8 O at 2.75 to 2.79 Å. At a charge of 0, with one unpaired electron and 82% of the atoms' spin on one Mo, it has 8 O at 2.36 to 2.69 Å, where Ba had 8 O at 2.75 to 2.79 Å.", "With self-interaction taken out, the study in r²SCAN traps an electron 1.34 eV from the conduction-band bottom, at a charge of 0. Methods can differ by half an eV or more on such a carrier, even on one structure.", "The remaining notes are on the crystal's structure and ground state.", "Learned potentials relaxed some other structures of this formula and put them higher, and DFT didn't calculate them, so one may still be lower."]}, "run_times": {"this_property": ["Our DFT code, r²SCAN single point (12 atoms, 4×4×4 k-mesh): 4 s on 4 vCPUs (AMD EPYC).", "Our DFT code, HSE06 single point with band energies (12 atoms, 32 k-points, bands at 1 k-point): 16 s on 16 vCPUs (AMD EPYC).", "Our DFT code, r²SCAN single point with band energies (12 atoms, 5×5×5 k-mesh, bands at 4 k-points): 7 s on 4 vCPUs (Intel Xeon).", "Our DFT code, r²SCAN DFPT Γ-point phonons, permittivity and Born charges with their ground state (12 atoms, 4×4×4 k-mesh, 4×4×4 k-mesh for the density and further k-points of its own for the field's response): 12 s on 16 vCPUs (AMD EPYC).", "pydefect, finite-size charge corrections, 17 runs: 2 to 3 s each on 4 vCPUs (AMD EPYC), summing to 44 s.", "Its runs, timed or not, include those on the perfect crystal, and the semilocal search for the defect's structures."]}}